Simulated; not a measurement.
{"formula": "LiPd7", "space_group": "Fm-3m", "property": "magnetic moments under pressure", "method": {"name": "r²SCAN, from cells of slightly less and more volume with the shape and atoms relaxed, at 0 K", "program": "dft", "known_error": "In our tests of r²SCAN on three strongly magnetic metals, the net moment's fall with pressure was within 12% of the measured one in two of them, but three times too small in YFe₂, and in 29 crystals whose d ln m/d ln V was 1 or more, another meta-GGA found no magnetic order in half, and typically differed by a factor of two in the rest."}, "caution": "The crystal's structure or ground state is in some doubt; see the notes after the results.", "structure": {"cell": {"a": 7.756}, "sites": [["Li", "4a", 0, 0, 0], ["Pd", "4b", 0.5, 0.5, 0.5], ["Pd", "24d", 0, 0.25, 0.25]], "relaxed_in": "r²SCAN", "starting_structure": "a calculated one from the Materials Project"}, "values": {"log_moment_slope_with_log_volume": 4.89, "hydrostatic_bulk_modulus_GPa": 160}, "ground_state": {"method": "r²SCAN", "program": "dft", "energy_above_hull_meV_per_atom": 0, "magnetic_order": "ferromagnetic", "kind_of_order_is_decided_in_this_method": false}, "notes_on_the_results": {"notes": ["With 2% less and more volume (steps of 0.02 in ln V), and the shape and atoms relaxed, in the same magnetic order, the pressure changes by +3.38 and −3.03 GPa, which is a bulk modulus of 160 GPa.", "The integral of the spin density's size, which is 0.23 μB per atom, changes by −10.28% when squeezed and by +9.27% when stretched, so d ln m/d ln V is 4.89. The net moment changes by −0.159 and +0.142 μB per formula unit.", "The remaining notes are on the crystal's structure and ground state.", "The magnetic order is undecided, since the lowest states are too close to rank with confidence. DFT often gives a metal weak moments that the real one lacks, so this one's may not be real."]}, "run_times": {"this_property": ["r²SCAN relaxation in a fixed cell, 3 runs (8 atoms, 9×9×9 k-mesh, spin-polarised, 1 step): 7 to 8 s each on 16 vCPUs (AMD EPYC), summing to 23 s."]}}